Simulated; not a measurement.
{"formula": "BaSnS2", "space_group": "Pmc2_1", "property": "effective masses", "method": {"name": "r²SCAN+rVV10 without spin–orbit coupling or phonons, as the bare bands' conductivity masses, averaged over each edge's carriers at 300 K", "program": "The DFT code and BoltzTraP2 26.3.1", "known_error": "In our tests against HSE06 with spin–orbit coupling, r²SCAN's mean masses were 8% off for the electrons of 12 semiconductors and 13% off for the holes of nine, which were mostly too light."}, "notes": ["A carrier's mass is the harmonic mean over directions.", "The distance to the next band is the least at one k-point, among the states within 0.1 eV of the edge.", "Coordinates of k are in the reciprocal axes of the conventional cell."], "caution": "The crystal's structure or ground state is in some doubt; see the notes after the results.", "values": {"electron_mass_mₑ": 0.34, "electron_masses_by_direction_mₑ": {"along b": 0.26, "along a": 0.33, "along c": 0.53}, "electron_density_of_states_mass_mₑ": 0.35, "effective_density_of_conduction_states_at_300_K_per_cm3": 5.3e+18, "conduction_bottom_at": "zone-boundary point k = (0, 0.5, 0)", "distance_to_the_next_conduction_band_eV": 0.34, "hole_mass_mₑ": 0.44, "hole_masses_by_direction_mₑ": {"along b": 0.37, "along c": 0.42, "along a": 0.59}, "hole_density_of_states_mass_mₑ": 0.44, "effective_density_of_valence_states_at_300_K_per_cm3": 7.3e+18, "valence_top_at": "zone-boundary point k = (0.5, 0, 0)", "distance_to_the_next_valence_band_eV": 0.1}, "structure": {"cell": {"a": 4.35, "b": 4.349, "c": 11.775}, "sites": [["Ba", "2a", 0, 0.1915, 0], ["Sn", "2b", 0.5, 0.3751, 0.2358], ["S", "2a", 0, 0.2635, 0.7247], ["S", "2b", 0.5, 0.3103, 0.4439]], "relaxed_in": "r²SCAN+rVV10", "starting_structure": "a calculated one from the Open Quantum Materials Database"}, "ground_state": {"method": "r²SCAN+rVV10", "program": "dft", "energy_above_hull_meV_per_atom": 9, "magnetic_order": "none"}, "notes_on_the_results": {"notes": ["The remaining notes are on the crystal's structure and ground state.", "The crystal lies 9 meV per atom above another structure of this formula, a measured one (COD 2106986) in space group P2_1/c.", "At its size, the gap in r²SCAN+rVV10 is typically 20 to 40% too narrow, by our tests, and can be under half the real one."]}, "run_times": {"this_property": ["r²SCAN+rVV10 single point with band energies (8 atoms, 50 k-points, bands at 54 k-points): 22 s on 4 vCPUs (Intel Xeon).", "r²SCAN+rVV10 single point with band energies, 5 runs (8 atoms, 50 k-points): from 6 s (bands at 149 k-points) to 21 s (bands at 320 k-points) on 16 vCPUs, summing to 64 s.", "BoltzTraP2, band interpolation and Boltzmann transport (8 atoms, 4 bands, 571 irreducible k-points): 16 s on 4 vCPUs (AMD EPYC).", "Together these used 20 vCPU-minutes."]}}